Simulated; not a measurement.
{"film": "amorphous Sn–Zn oxide (Sn:Zn = 1:2)", "defect": "an oxygen vacancy", "series": "Oxygen vacancies in amorphous Sn–Zn oxide (Sn:Zn = 1:2), from site to site", "method": "Plane-wave PAW DFT in our DFT code, at the one k-point (¼, ¼, ¼) and at the film's own fixed lattice. r²SCAN found the structures, with the middle of a smooth cutoff at 330 eV in the searches and then at 540 eV. HSE06, DD-PBE0 and HISS are single points at those structures, at 510 eV. DD-PBE0 has 1/ε∞ = 0.269 of exact exchange, by the film's calculated ε∞, and HISS is a double range-separated hybrid. An even number of electrons was relaxed without spin, and then tested for a lower magnetic state in r²SCAN, but in the hybrids only at saddles with a narrow gap. \"HSE06, relaxed\" is no single point, but has each structure converged again in HSE06. At each charge DFT relaxed starting structures about the site, and for a full shell that stayed there a learned potential proposed more. The lowest form at the site was taken, which needn't be the lowest in the cell. Where hops were searched, it then settled, step by step, into any lower minimum that it reaches with its electrons kept, either over less than 0.2 eV or, if that minimum is no hop away, by a way no higher than its lowest hop. Values are for the settled form unless they say otherwise. A vacancy lies at that O site of the perfect film which is left over when all O are matched to those by the least movement, so it can move while trapped electrons stay on some of the same metals. An ionised one often settles at another site, and its main level then includes that move. Annealing, which wasn't done, would let an ionised one find lower sites and the glass close up further about it, and so raise its levels. Where no other start held two electrons, some moved metals or an O by 1 to 3 Å to make room for them, and how fast such a form arises is unknown. A formation energy has the Fermi level at the conduction edge, counts O from ½O₂ and H from ½H₂ at rest, and has Kumagai and Oba's correction for a charge's images. A level (q/q′) is the Fermi level at which those charges tie. Levels are counted from the same method's conduction edge in the perfect cell, with its atoms at rest, so a negative one is in the gap and a positive one in the band. That edge is at Γ, from a 2×2×2 mesh. Electrons that spread over more than a quarter of the atoms are the band's, and give no value. Atoms' shares and charges, lengths and harmonic wavenumbers are r²SCAN's. A free energy adds the ideal gas and three modes for each atom that comes or goes, and no other change in the film's vibrations or edges. To see whether the glass itself had relaxed, each full shell's form was undone, with any missing O put back in the best of up to 25 holes. A form one hop away wasn't, and may include such a gain. It's the end of one of the lowest few hops, and others may end lower. A metal counts as bonded to O and to H within 2.6 and 2.35 Å for Sn and 2.5 and 2.25 Å for Zn. A bond to O is broken or made if it passes that by 0.15 Å on both sides. Coordinates are in Å from the O, the vacant site, the H or the middle of two H.", "film's_making": "The film is modelled by 6 cubic and periodic cells of 154 atoms, with no surface and no hydrogen of their own. They're fully oxidised (Sn at +4, Zn at +2), so no cation dopes them, and they have no carriers. A learned potential cooled each from a melt, at 30 K/ps from 1,900 to 700 K, at no pressure. Its cations began mixed at random, and cells so small can't show whether they would separate. 1 more of this film's cells was dropped for beginning to crystallise. r²SCAN relaxed the cells to zero pressure, though a cube keeps a shear stress, mostly of 1 to 2 GPa, and aged them: it put a vacancy (neutral, and +2) or a proton at each O, or a hydride beside each metal atom, relaxed, undid that and relaxed again, and kept forms that were over 0.04 eV lower with no O–O or metal–metal bond. A wider search can still find lower ones. A sputtered or ALD film isn't made so, and its structure may differ.", "known_errors": "A random sample of defects was repeated, across some tens of amorphous oxides of In or Sn with various other cations. At the same structures, 34 r²SCAN levels differed in VASP by 0.03 eV, and 70 formation energies by 0.05 (root mean squares; 2 and 4% of the gap). From each method's conduction edge, 136 levels lay on average 0.53 eV higher in r²SCAN than in the RPA with G₀W₀'s edge, and 0.38 higher in HSE06 (20 and 14% of G₀W₀'s gap). DD-PBE0's and HISS's differed from the RPA's by 2 and 4% of it (root mean squares), though their gaps are 19 and 23% wider. None of those was a one-electron level, or that of a hydroxyl's own search. The following tests are of the same methods in amorphous In–Ga–Zn oxides, and not in this film. At 34 sites r²SCAN's search was repeated with twice the effort and another seed. Of their 60 forms, 49 kept their energy within 0.05 eV. Seven came out lower, by up to 0.4 eV (about 30% of r²SCAN's gap), and four higher, by up to 0.75. Forms in five compositions were relaxed again in cells eight times as large, in r²SCAN at the lower cutoff and with no new search. Some bare vacancies then gave their electrons to the band, and fell by 0.4 to 1.5 eV (30% of r²SCAN's gap or more), so the small cell can hold forms that a film wouldn't. They were all three neutral ones whose filled level lay within 0.3 eV of the conduction edge, three of 13 from there to 0.7, and seven of nine at +1 within 0.6, but none of 13 deeper forms. With electrons kept at the defect, 39 levels moved by 0.05 eV (root mean square; 4% of that gap), and 81 formation energies by 0.06, but 20 others, in which more than five atoms move over 0.5 Å, by 0.18 (15%). Where the ionised vacancy barely stays at its site, how far it settles depends on the search. ", "lab_check": "Nothing that this method gives for defects in this film has been checked against measurements. Against six measured amorphous oxides with Sn or Mg, HSE06's gaps were on average 31% too narrow, and HISS's and DD-PBE0's 12 and 15% off (root mean squares). What follows is of the same method in oxides of In, Ga and Zn alone. We found no measured thermodynamic level or formation energy of this defect in an amorphous film, so those and their trends with composition are unchecked. In crystalline ZnO, each method makes the vacancy deep, with no stable +1 charge, as is observed. Its filled level's depth there was 32% (1.0 eV) less than its absorption peak's energy in HSE06, which misses our bar of 0.8 eV, and 9 to 11% less in DD-PBE0 and HISS. With no bar set, 53 neutral vacancies' filled levels in amorphous InGaZnO₄ were compared with the mean optical depths of states in two sorts of transistor, which were put down to vacancies only by comparison with DFT. On average HSE06's were 17 and 31% too shallow, DD-PBE0's 36 and 13% too deep, and HISS's within 15%. HSE06's gap of amorphous InGaZnO₄ is 21% under measured ones, and DD-PBE0's and HISS's are 8 to 9% over.", "cell": {"atoms": "Sn22 Zn44 O88", "side_Å": 12.62, "film's_density_g/cm³": 5.98}, "site": "cell 5, site 136 (Zn4), an O that was chosen at random, apart from its cell's others", "that_O_in_the_perfect_film": {"its_metals_(and_how_many_O_each_has)": "Zn at 1.90 Å (4 O), Zn at 1.93 Å (4 O), Zn at 1.99 Å (4 O), Zn at 2.00 Å (4 O)", "Bader_charge_e": -1.28, "electron's_potential_energy_over_the_mean_at_O_eV": 0.12, "atoms_within_3.5_Å_xyz": "O 0.00 0.00 0.00; Zn -1.72 -0.69 0.41; Zn 1.39 -1.04 0.84; Zn 0.84 1.57 0.89; Zn 0.76 -0.02 -1.85; O 2.26 -1.11 -0.98; O 1.81 0.39 2.23; O -0.70 2.43 1.69; O -1.19 2.49 -1.31; O -2.94 0.67 0.86; O -2.28 -1.87 -1.10; O 2.61 1.82 0.01; O -0.51 -0.65 -3.11; Sn -2.26 2.41 0.34; O -1.93 -2.25 1.67"}, "cell's_gap_eV": {"r²SCAN": 1.12, "HSE06": 2.26, "DD-PBE0": 3.14, "HISS": 3.18, "HSE06, relaxed": 2.33}, "calculated_static_permittivity_in_the_correction": 14.5, "charges": [{"charge": "+2", "starting_structures": "28", "film's_change": {"furthest_move": "Zn by 1.59 Å", "move_over_0.5_Å": "3 Zn, 1 Sn and 1 O", "bonds_broken": "1 Sn–O and 1 Zn–O", "bonds_made": "1 Sn–O and 3 Zn–O"}, "atoms_within_3.5_Å_xyz": "Zn 1.60 -0.98 0.84; O 2.09 -0.98 -0.98; Zn 1.17 1.95 1.08; Zn 0.99 -0.12 -2.32; O -1.63 -1.90 -0.83; O 1.78 0.39 2.15; O -0.60 2.34 1.70; O -1.11 2.42 -1.30; O -2.87 0.55 0.83; Sn -2.16 2.31 0.37; O -0.55 -0.62 -3.17; Zn -3.18 -1.04 -0.15; O 2.82 1.91 0.06", "formation_energy_eV": {"r²SCAN": 3.18, "HSE06": 3.6, "DD-PBE0": 4.41, "HISS": 4.7, "HSE06, relaxed": 3.69}, "of_which_the_images'_correction_in_r²SCAN_eV": 0.31, "a_lower_form_one_hop_away": {"hop": "the vacancy moves", "barrier_in_r²SCAN_eV": 0.44, "formation_energy_eV": {"r²SCAN": 2.54, "HSE06": 2.85, "DD-PBE0": 3.65, "HISS": 3.81, "HSE06, relaxed": 2.93}}}, {"charge": "+1", "starting_structures": "3, of which 1 gave electrons to the conduction band", "trapped_electrons": {"of_the_highest_filled_level": "Zn with 3 O has 23% (and gains 0.33 e), Zn with 3 O has 21% (and gains 0.30 e)", "closest_of_those_metals": "Zn–Zn at 2.69 Å, against 3.17 in the perfect film"}, "film's_change": {"furthest_move": "Zn by 0.51 Å", "move_over_0.5_Å": "1 Zn", "bonds_made": "1 Sn–O and 1 Zn–O"}, "trapped_electrons'_Kohn–Sham_level_eV": {"r²SCAN": -0.75, "HSE06": -1.4, "DD-PBE0": -2.23, "HISS": -2.01, "HSE06, relaxed": -1.34}, "formation_energy_eV": {"r²SCAN": 3.72, "HSE06": 3.92, "DD-PBE0": 4.35, "HISS": 4.68, "HSE06, relaxed": 3.96}, "of_which_the_images'_correction_in_r²SCAN_eV": 0.1}, {"charge": "0", "starting_structures": "34, of which 2 gave electrons to the conduction band", "trapped_electrons": {"of_the_highest_filled_level": "Zn with 3 O has 19% (and gains 0.50 e), Zn with 3 O has 17% (and gains 0.50 e), Zn with 3 O has 6% (and gains 0.17 e)", "closest_of_those_metals": "Zn–Zn at 2.45 Å, against 3.17 in the perfect film"}, "film's_change": {"furthest_move": "Zn by 0.41 Å"}, "atoms_within_3.5_Å_xyz": "Zn -1.33 -0.70 0.52; Zn 1.09 -1.04 0.81; Zn 0.81 1.44 0.90; Zn 0.90 -0.10 -2.11; O 2.15 -1.05 -0.96; O 1.81 0.37 2.24; O -2.76 0.55 0.79; O -0.68 2.39 1.68; O -1.16 2.44 -1.30; O -2.19 -1.84 -1.05; O 2.54 1.81 0.00; O -0.55 -0.62 -3.12; Sn -2.26 2.37 0.34; O -1.97 -2.27 1.71", "trapped_electrons'_Kohn–Sham_level_eV": {"r²SCAN": -0.63, "HSE06": -1.26, "DD-PBE0": -2.06, "HISS": -1.76, "HSE06, relaxed": -1.34}, "formation_energy_eV": {"r²SCAN": 3.51, "HSE06": 3.43, "DD-PBE0": 3.48, "HISS": 3.9, "HSE06, relaxed": 3.41}, "a_lower_form_one_hop_away": {"hop": "the vacancy moves", "barrier_in_r²SCAN_eV": 1.23, "formation_energy_eV": {"r²SCAN": 3.04, "HSE06": 2.9, "DD-PBE0": 2.94, "HISS": 3.28, "HSE06, relaxed": 2.89}}}], "level_(+2/0)_from_the_conduction_edge_eV": {"r²SCAN": 0.17, "HSE06": -0.09, "DD-PBE0": -0.46, "HISS": -0.4, "HSE06, relaxed": -0.14}, "that_level_with_the_lower_forms_one_hop_away_eV": {"r²SCAN": 0.25, "HSE06": 0.02, "DD-PBE0": -0.35, "HISS": -0.27, "HSE06, relaxed": -0.02}, "stable_charge_at_the_conduction_edge,_before_any_hop": {"r²SCAN": "+2", "HSE06": "0", "DD-PBE0": "0", "HISS": "0", "HSE06, relaxed": "0"}, "those_methods_agree_on_it": false, "levels_with_every_charge_at_the_chosen_site_eV": {"(+2/+1)": {"r²SCAN": 0.54, "HSE06": 0.32, "DD-PBE0": -0.05, "HISS": -0.02, "HSE06, relaxed": 0.27}, "(+1/0)": {"r²SCAN": -0.21, "HSE06": -0.5, "DD-PBE0": -0.87, "HISS": -0.78, "HSE06, relaxed": -0.55}}, "correlation_energy_U_there,_the_second_electron's_level_less_the_first's_eV": {"r²SCAN": -0.74, "HSE06": -0.82, "DD-PBE0": -0.82, "HISS": -0.76, "HSE06, relaxed": -0.81}, "repeats": [{"method": "Exact exchange with RPA correlation in our DFT code, on r²SCAN's orbitals, with a screening cutoff of 200 eV and at the same k-point and structures. The program warns of so coarse a mesh, but in one InGaZnO₄ cell a 2×2×2 one moved a level and two barriers by under 0.01 eV (about 1% of a barrier). The gap and the edge are G₀W₀'s, on r²SCAN, with a 2×2×2 mesh and a screening cutoff of 100 eV, and the images' correction is r²SCAN's.", "cell's_gap_eV": 2.64, "level_(+2/0)_from_the_conduction_edge_eV": -0.38}], "notes": ["At charge +2, the film doesn't go back once the defect is undone, but in r²SCAN stays 0.16 eV over where it began.", "In HSE06, the other charge is the stable one after that hop."], "note_on_the_runs": "A run of rough relaxations has up to four, with the time of all and the steps of the longest.", "run_times": ["rough r²SCAN relaxations of a search, in our DFT code, 29 runs (153 to 154 atoms): 75 to 1,521 s each on 4 vCPUs (AMD EPYC, Intel Xeon).", "relaxations with a learned potential, and not DFT, 2 runs (153 atoms): 6 to 7 s each on one shared H100.", "r²SCAN relaxation and single point, in our DFT code, 5 runs (153 to 154 atoms): 151 to 1,075 s each on 8 vCPUs (AMD EPYC, Intel Xeon).", "single points in HSE06, DD-PBE0, HISS, with the search for lower states, in our DFT code, 4 runs (153 to 154 atoms): 35 to 134 s each on one H100.", "HSE06 relaxation and single point, in our DFT code, 4 runs (153 to 154 atoms): 19 to 49 s each on one H100.", "the molecule O₂ in each method, in our DFT code (2 atoms): 188 s on 8 vCPUs (Intel Xeon).", "r²SCAN force constants by finite differences, in our DFT code (154 atoms): 222 s on 8 vCPUs (AMD EPYC).", "single point with r²SCAN, then GW, in our DFT code (154 atoms): 42 s on one H100.", "single point with r²SCAN, then the RPA, in our DFT code, 2 runs (153 atoms): 87 to 92 s each on one H100.", "single points in r²SCAN, HSE06, DD-PBE0, HISS, with the search for lower states, in our DFT code (154 atoms): 103 s on one H100.", "single points in HSE06, with the search for lower states, in our DFT code (154 atoms): 34 s on one H100."]}